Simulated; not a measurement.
{"formula": "HoP", "space_group": "Fm-3m", "property": "Seebeck coefficient against doping and temperature", "of": {"carriers": "holes"}, "method": {"name": "Boltzmann equation at a constant relaxation time, on HSE06's bands without spin–orbit coupling, as our own script fitted them to its levels and r²SCAN's", "program": "Our DFT code and BoltzTraP2 26.3.1", "known_error": "In our tests on five undoped semimetals at 300 K, it had the wrong sign in two, and missed the measured coefficients by 8 to 79 μV/K, while it gave another, Fe₂VAl, a false gap of about 1 eV. In later tests with our DFT code on ScAs and WSi₂, whose bands overlap by over 1 eV, it had the right signs, and missed their small coefficients by up to 7 μV/K. Our only test on a doped crystal whose bands overlap by over 0.1 eV in r²SCAN was Cu₃SbSe₄, which is really a semiconductor, and there it missed measured coefficients by up to 370 μV/K. Those tests were with spin–orbit coupling."}, "notes": ["Each mass is that of one parabolic band with as many holes and the same conductivity or Seebeck coefficient. Those are of the holes alone, and count the undoped crystal's own among them.", "While one sign of carrier conducts, the coefficient depends on how the relaxation time changes with energy, and not on its length. The second set of values has scattering in proportion to the density of states, which in doped crystals missed measurements by more, nearly always falling short, and sometimes had the wrong sign. Among undoped semimetals it had the measured sign in CoSi, NbP, NbAs, TaAs and ScAs, but on r²SCAN's bands not in Fe₂VAl.", "Doping only moves the Fermi level in the static crystal's bands, which is crude at 10²¹ per cm³. Phonon drag and polarons are left out, and whether the crystal can be so doped or so heated isn't calculated.", "The remaining notes are on the crystal's structure and ground state.", "Ho is calculated as trivalent, with its 4f electrons held in the core, so their moment and levels are left out. Its PAW file is pslibrary's, regenerated with an added f projector that was set by agreement with VASP."], "caution": "Some of these results are doubtful; see the notes after them.", "values": {"net_doping_per_cm3": [1e+18, 1e+19, 1e+20, 1e+21], "seebeck_coefficient_microvolt_per_K": {"300 K": [-5, -5, -3, 16], "600 K": [-10, -9, -6, 29], "900 K": [-13, -13, -7, 39]}, "seebeck_coefficient_with_scattering_by_density_of_states_microvolt_per_K": {"300 K": [-5, -5, -4, 4], "600 K": [-10, -9, -7, 7], "900 K": [-14, -14, -11, 7]}, "conductivity_over_relaxation_time_1e18_per_ohm_m_s": {"300 K": [66, 66, 65, 87], "600 K": [68, 68, 67, 87], "900 K": [71, 71, 70, 89]}, "undoped_seebeck_coefficient_microvolt_per_K": {"300 K": -5, "600 K": -10, "900 K": -13}, "undoped_seebeck_coefficient_with_scattering_by_density_of_states_microvolt_per_K": {"300 K": -5, "600 K": -10, "900 K": -14}, "undoped_conductivity_over_relaxation_time_1e18_per_ohm_m_s": {"300 K": 67, "600 K": 68, "900 K": 71}, "undoped_carriers_of_each_sign_per_cm3": {"300 K": 2.4e+20, "600 K": 2.5e+20, "900 K": 2.7e+20}, "fermi_level_below_the_valence_band_top_eV": {"300 K": [0.3, 0.3, 0.33, 0.64], "600 K": [0.3, 0.3, 0.33, 0.64], "900 K": [0.3, 0.3, 0.33, 0.63]}, "conductivity_mass_in_electron_masses": {"300 K": [0.24, 0.24, 0.25, 0.33], "600 K": [0.25, 0.25, 0.25, 0.33], "900 K": [0.26, 0.26, 0.26, 0.34]}, "seebeck_mass_in_electron_masses": {"300 K": [0.45, 0.45, 0.46, 0.57], "600 K": [0.46, 0.47, 0.47, 0.58], "900 K": [0.48, 0.48, 0.49, 0.59]}, "highest_power_factor_over_relaxation_time_1e10_W_per_m_K2_s": {"300 K": 2.3, "600 K": 7.2, "900 K": 13}, "doping_at_that_power_factor_per_cm3": {"300 K": 1e+21, "600 K": 1e+21, "900 K": 1e+21}, "seebeck_coefficient_at_that_power_factor_microvolt_per_K": {"300 K": 16, "600 K": 29, "900 K": 39}, "overlap_of_these_bands_eV": 0.59}, "structure": {"cell": {"a": 5.634}, "sites": [["Ho", "4a", 0, 0, 0], ["P", "4b", 0.5, 0.5, 0.5]], "relaxed_in": "r²SCAN", "starting_structure": "a measured one from the Crystallography Open Database"}, "ground_state": {"method": "r²SCAN", "program": "our DFT code", "energy_above_hull_meV_per_atom": 0, "magnetic_order_without_4f_moments": "none"}, "notes_on_the_results": {"notes": ["The bands are r²SCAN's, corrected by a fit to HSE06's own levels at 64 k-points. Near the edges the fit misses a point that is left out of it by about 1 meV, on average.", "The bands have an overlap of 0.59 eV, against an overlap of 0.70 eV in r²SCAN. A narrow gap or an overlap can change much with the method, and these results with it. The 4f electrons of Ho are held in the core. That leaves out their moments, which would scatter the carriers, and their levels, which may lie in the gap and trap them.", "Within 0.3 eV of their top, the valence bands have maxima at Γ (one valley, shared by 3 bands).", "These bands leave out spin–orbit coupling, which our DFT code can't give with the PAW files that we made to hold 4f in the core. It would change the coefficient wherever it splits or moves a band's edge, and may well split the holes', which several bands share. In VASP's r²SCAN, the bands have an overlap of 0.74 eV with it, and an overlap of 0.68 eV without.", "BoltzTraP2 interpolated the bands from 517 k-points that symmetry leaves distinct, and misses further points in and around the overlap by about 1 meV.", "If the real crystal has a gap, even HSE06 may leave it too narrow or closed, since the structure was relaxed without one, which can move the bonds that set it.", "The undoped crystal's own electrons and holes change the coefficient by 10 μV/K or more up to 10²⁰ per cm³ at 300 K, up to 10²⁰ at 600 K and up to 10²¹ at 900 K, and the second set's often at heavier doping and lower temperature too. Those values, of which some even have their sign reversed, hang on the overlap, and on giving electrons and holes the same relaxation time.", "The undoped values hang on the overlap, and the coefficient above all on the assumption that electrons and holes have the same relaxation time.", "The highest power factor is sought among the dopings of 10¹⁷ to 10²¹ per cm³ that give the coefficient the carriers' own sign, and leave the Fermi level within 0.5 eV of the overlap. At 300, 600 and 900 K it is still rising at one of those limits. At 300, 600 and 900 K its coefficient is under 100 μV/K in size, so the carriers' own conduction of heat would leave a poor thermoelectric."]}, "run_times": {"this_property": ["Our DFT code, r²SCAN single point with band energies, 5 runs (2 atoms, 11×11×11 k-mesh): from 7 s (bands at 45 k-points) to 8 s (bands at 246 k-points) on 4 vCPUs (Intel Xeon), summing to 38 s.", "Gaussian-process model of a hybrid's correction to the bands, 3 runs: 1 to 2 s each on 4 vCPUs (AMD EPYC), summing to 5 s.", "Our DFT code, HSE06 single point with band energies, 2 runs (2 atoms, 6×6×6 k-mesh, light settings): 55 s (bands at 28 k-points) and 95 s (bands at 20 k-points) on 16 vCPUs (Intel Xeon).", "BoltzTraP2, band interpolation and Boltzmann transport (2 atoms, 4 bands, 517 irreducible k-points): 44 s on 4 vCPUs (AMD EPYC).", "BoltzTraP2, band interpolation and search for valleys (2 atoms, 4 bands, 517 irreducible k-points): 52 s on 4 vCPUs (AMD EPYC).", "Together these used 49 vCPU-minutes."]}}